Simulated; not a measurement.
{"material": "amorphous SiO₂/largely crystalline HfO₂ with an oxide layer of 75% Sm and 25% Rb", "family": "dipole layers between amorphous silica and largely crystalline hafnia", "design": {"dopant": "Rb", "codopant": "Sm", "share": 75}, "added_cations_1e14_per_cm2": {"Rb": 1.81, "Sm": 5.44}, "method": "Learned potentials made this structure. NEP89 quenched the two films, and PET-MAD relaxed them, and then, with every mass set to 25 u, melted the middle of the stack at 5000 K, held it at 3200 K for 4.5 ps, cooled it to 1400 K in 9 ps and then to 100 K, and relaxed it. r²SCAN in our DFT code at 500 eV (PAW, Γ point, dipole correction) then relaxed it for up to 12 steps, towards 0.12 eV/Å. Atoms tagged 0 stayed where the potentials put them, and those tagged 2 moved as one body. The undoped stacks' and crystalline oxides' values were calculated beforehand in our DFT code, with the same PAW files. A threshold shift is the vacuum step of a blank, which is the same stack with a layer of HfO₂, less this stack's. The learned potential is poor for open 4f shells, so it melted Y in place of Sm, and only the DFT relaxation tells the two apart. There Sm is trivalent, with its 4f electrons held in the core, so their levels are left out of the gap.", "check_against_measurements": "This method missed its check: for six elements, differences between mean shifts were 0.32 V off, where 0.25 was allowed and predicting no change gives 0.44. That supports a large change's direction, and not its size. The other quantities are unchecked. No measured shift was compared for Rb. No measured shift was compared for Sm.", "limits": "There is no silicon channel, gate metal or fixed charge, and the layer was put at the interface by hand. The potentials have no explicit long-range electrostatics. PET-MAD's energies favour large dipoles more than r²SCAN's do, so it probably exaggerates differences between layers. The slab's free faces can set its gap. The melt's height is fixed by an assumed volume for each oxide, which the added thickness mostly repeats.", "note": "This is one small glass. Its step scatters from glass to glass by 0.6 to 1.2 V, depending on the layer, so only the mean of many is a prediction. A state's shares are as our DFT code divides it among the atoms, and another division would give other shares.", "caution": "Some of these results are doubtful; see the notes after them.", "zero_of_the_shifts": "The blank only adds HfO₂ to HfO₂, which should shift nothing, yet its vacuum step lies 0.26 ± 0.05 V from that of the stack with no layer, for an unknown cause. So the zero of these shifts is unsure by about that much, and those from the blank were mostly more negative than the measured ones.", "threshold_shift_of_all_cells_V": {"mean": -0.799, "standard_error": 0.088, "cells": 126, "mean_from_the_stack_with_no_layer": -0.53}, "r2SCAN": {"vacuum_step_hafnia_less_silica_eV": 0.475, "slab_gap_eV": 3.268, "highest_filled_state_shares": {"O": 0.95, "Si": 0.0, "Hf": 0.05, "Rb": 0.0, "Sm": 0.0}, "lowest_empty_state_shares": {"O": 0.64, "Si": 0.11, "Hf": 0.01, "Rb": 0.05, "Sm": 0.19}, "threshold_shift_V": -2.119, "largest_force_left_eV_per_angstrom": 0.32, "dopants": {"Rb": {"effective_coordination_number": 4.78, "oxygen_bond_angstrom": 2.926, "share_of_its_oxygens_on_Si": 0.18, "share_of_its_oxygens_on_Hf": 0.82}, "Sm": {"effective_coordination_number": 4.93, "oxygen_bond_angstrom": 2.299, "share_of_its_oxygens_on_Si": 0.36, "share_of_its_oxygens_on_Hf": 0.68}}, "Si_O_Si_bridges": 46, "oxygens_on_one_Si": 5, "O_O_bonds": 0}, "structure_from_the_learned_potentials": {"cell_angstrom": [10.5, 10.5, 29.0], "elements": "O Si Si O O Si Si O O Si O O Si O O O O O Si O O O O O O O O O Si O O Si O O O Si Si O O O Si O O O Si O O Si O O Si Si Si O Si O O O O Si O O Si Si Si O Si Si O O O O O O Hf O Hf Hf O O O O Hf Hf O Hf O O O O O O Hf Hf O O Hf Hf O O Hf O O Hf Hf O O O O Hf Hf O O Hf O O Hf O O O O O Hf O O Hf O Hf O Hf O O O O Hf O O O Hf O O O O Hf Rb O O Sm Rb O O Sm O Sm O O O O Sm Sm O Sm", "tags": "011101000001011010001111010101010000000011110111101000111001010111011001112211222121221112221211221122122221111211211122121212111222221211221121111111111111111111", "positions_angstrom": [[0.079, 10.281, 7.429], [7.638, 2.825, 11.62], [7.232, 5.578, 10.536], [1.149, 3.652, 9.601], [1.404, 2.57, 7.226], [6.654, 3.203, 8.859], [5.028, 10.358, 6.794], [2.867, 2.865, 5.115], [10.083, 4.404, 7.449], [9.795, 4.608, 5.838], [2.537, 8.238, 8.198], [7.723, 2.594, 9.908], [1.362, 2.436, 5.604], [8.695, 8.873, 11.409], [4.601, 0.268, 10.763], [9.0, 10.304, 5.27], [6.178, 6.22, 11.508], [5.268, 10.115, 8.373], [1.043, 3.939, 8.025], [8.203, 4.44, 5.486], [8.537, 9.192, 8.826], [3.28, 6.686, 11.975], [0.732, 2.218, 11.67], [0.406, 8.769, 9.943], [4.459, 1.349, 6.49], [0.232, 10.249, 12.048], [0.972, 0.906, 5.214], [4.001, 8.272, 10.186], [0.024, 10.211, 5.792], [1.911, 4.461, 11.938], [4.045, 9.175, 6.261], [4.765, 1.89, 10.593], [6.815, 3.069, 7.27], [0.403, 8.743, 5.271], [2.076, 5.134, 7.631], [9.358, 0.05, 8.482], [3.682, 5.298, 7.852], [0.218, 3.483, 5.077], [10.279, 6.094, 5.388], [7.656, 1.917, 5.151], [3.289, 6.808, 10.341], [0.18, 7.532, 12.405], [8.165, 6.794, 9.918], [3.289, 2.495, 10.866], [0.621, 7.326, 6.011], [3.94, 5.6, 9.455], [5.947, 2.305, 11.635], [5.028, 9.487, 9.848], [6.417, 8.872, 10.355], [2.228, 7.192, 5.8], [10.313, 8.763, 11.486], [4.264, 2.882, 5.962], [7.805, 0.562, 6.016], [8.265, 0.832, 7.561], [10.119, 1.085, 11.317], [5.245, 2.419, 9.164], [6.606, 4.78, 9.266], [6.435, 10.212, 6.011], [4.238, 3.925, 7.219], [2.783, 5.448, 12.981], [4.31, 6.599, 7.099], [1.7, 6.683, 9.935], [3.308, 7.849, 6.809], [1.845, 3.153, 10.966], [1.125, 7.788, 8.874], [9.978, 0.856, 9.725], [7.058, 3.302, 5.699], [7.922, 8.396, 10.074], [1.566, 5.748, 13.99], [5.545, 3.432, 5.082], [0.199, 7.421, 7.595], [8.7, 1.536, 11.905], [10.129, 7.157, 20.24], [6.864, 3.63, 19.328], [4.245, 3.677, 22.397], [0.363, 3.68, 23.872], [7.312, 8.927, 18.717], [3.312, 10.434, 18.508], [5.66, 5.432, 21.914], [3.131, 5.427, 22.109], [2.805, 0.176, 23.92], [7.903, 4.536, 16.7], [6.908, 1.926, 23.498], [0.478, 5.325, 19.833], [8.382, 5.427, 22.109], [6.909, 8.926, 23.498], [4.135, 5.093, 13.68], [9.714, 0.168, 20.356], [2.851, 3.57, 16.313], [8.054, 7.175, 23.921], [5.614, 3.68, 23.869], [5.658, 1.93, 21.912], [7.437, 4.322, 14.838], [1.66, 8.924, 23.499], [3.497, 0.083, 16.423], [7.136, 6.994, 19.356], [1.659, 5.426, 23.5], [4.246, 7.177, 22.398], [10.271, 5.105, 17.916], [5.64, 3.541, 15.549], [1.659, 1.926, 23.497], [0.364, 0.18, 23.871], [5.794, 9.36, 13.815], [9.497, 3.677, 22.397], [9.496, 7.178, 22.398], [0.363, 7.181, 23.874], [0.409, 1.931, 21.914], [9.547, 3.784, 20.259], [6.949, 8.761, 16.809], [8.619, 3.818, 18.334], [5.885, 5.561, 19.828], [3.132, 8.926, 22.109], [2.54, 6.276, 16.789], [4.292, 2.02, 15.884], [8.055, 0.176, 23.92], [1.463, 3.389, 19.608], [5.258, 9.34, 15.976], [1.449, 0.549, 18.975], [2.804, 7.174, 23.922], [3.131, 1.929, 22.108], [4.603, 8.848, 18.01], [8.381, 8.928, 22.109], [3.415, 7.178, 18.488], [2.805, 3.676, 23.923], [2.282, 5.8, 19.394], [9.495, 0.178, 22.396], [4.363, 1.896, 18.147], [5.707, 1.833, 19.773], [9.543, 2.158, 18.08], [4.244, 0.178, 22.396], [5.613, 0.181, 23.87], [0.41, 5.431, 21.915], [8.382, 1.928, 22.108], [5.613, 7.18, 23.873], [0.226, 9.033, 19.694], [0.41, 8.93, 21.913], [9.256, 8.923, 18.392], [4.248, 0.383, 20.232], [6.91, 5.426, 23.499], [5.66, 8.93, 21.914], [4.454, 6.978, 20.246], [4.538, 3.696, 20.309], [8.055, 3.676, 23.922], [0.165, 1.873, 19.71], [9.062, 7.373, 16.077], [4.071, 1.552, 13.99], [6.842, 0.319, 19.25], [4.512, 5.486, 15.839], [2.425, 9.779, 13.829], [8.228, 4.509, 11.42], [2.069, 8.648, 18.857], [6.084, 0.991, 13.603], [4.796, 5.529, 18.079], [3.242, 3.843, 18.618], [5.968, 0.792, 15.735], [4.43, 7.642, 15.228], [7.467, 2.98, 13.302], [9.524, 4.868, 14.486], [1.076, 4.914, 16.069], [10.248, 5.423, 12.646], [6.646, 6.06, 14.58], [5.455, 7.26, 13.257]]}, "structure_after_r2SCAN": {"cell_angstrom": [10.5, 10.5, 29.0], "elements": "O Si Si O O Si Si O O Si O O Si O O O O O Si O O O O O O O O O Si O O Si O O O Si Si O O O Si O O O Si O O Si O O Si Si Si O Si O O O O Si O O Si Si Si O Si Si O O O O O O Hf O Hf Hf O O O O Hf Hf O Hf O O O O O O Hf Hf O O Hf Hf O O Hf O O Hf Hf O O O O Hf Hf O O Hf O O Hf O O O O O Hf O O Hf O Hf O Hf O O O O Hf O O O Hf O O O O Hf Rb O O Sm Rb O O Sm O Sm O O O O Sm Sm O Sm", "tags": "011101000001011010001111010101010000000011110111101000111001010111011001112211222121221112221211221122122221111211211122121212111222221211221121111111111111111111", "positions_angstrom": [[0.079, 10.281, 7.429], [7.598, 2.811, 11.623], [7.224, 5.552, 10.511], [1.157, 3.663, 9.597], [1.404, 2.57, 7.226], [6.621, 3.188, 8.862], [5.028, 10.358, 6.794], [2.867, 2.865, 5.115], [10.083, 4.404, 7.449], [9.795, 4.608, 5.838], [2.537, 8.238, 8.198], [7.67, 2.547, 9.901], [1.362, 2.436, 5.604], [8.741, 8.811, 11.41], [4.662, 0.249, 10.774], [9.0, 10.304, 5.27], [6.182, 6.192, 11.49], [5.268, 10.115, 8.373], [1.043, 3.939, 8.025], [8.203, 4.44, 5.486], [8.564, 9.178, 8.827], [3.302, 6.64, 12.0], [0.651, 2.29, 11.662], [0.437, 8.78, 9.945], [4.459, 1.349, 6.49], [0.228, 10.29, 12.041], [0.972, 0.906, 5.214], [4.023, 8.249, 10.18], [0.024, 10.211, 5.792], [2.001, 4.426, 11.941], [4.045, 9.175, 6.261], [4.75, 1.876, 10.602], [6.815, 3.069, 7.27], [0.403, 8.743, 5.271], [2.076, 5.134, 7.631], [9.358, 0.05, 8.482], [3.682, 5.298, 7.852], [0.218, 3.483, 5.077], [10.279, 6.094, 5.388], [7.656, 1.917, 5.151], [3.308, 6.787, 10.374], [0.29, 7.592, 12.441], [8.172, 6.762, 9.894], [3.235, 2.392, 10.85], [0.621, 7.326, 6.011], [3.941, 5.588, 9.452], [5.894, 2.362, 11.652], [5.055, 9.466, 9.854], [6.454, 8.852, 10.33], [2.228, 7.192, 5.8], [10.366, 8.785, 11.504], [4.264, 2.882, 5.962], [7.805, 0.562, 6.016], [8.265, 0.832, 7.561], [10.087, 1.109, 11.313], [5.202, 2.421, 9.161], [6.593, 4.772, 9.228], [6.435, 10.212, 6.011], [4.238, 3.925, 7.219], [2.83, 5.399, 13.026], [4.31, 6.599, 7.099], [1.718, 6.678, 9.943], [3.308, 7.849, 6.809], [1.837, 3.142, 10.969], [1.136, 7.779, 8.885], [9.976, 0.869, 9.714], [7.058, 3.302, 5.699], [7.956, 8.365, 10.074], [1.604, 5.661, 14.038], [5.545, 3.432, 5.082], [0.199, 7.421, 7.595], [8.651, 1.509, 11.885], [10.004, 6.916, 20.562], [6.86, 3.453, 19.492], [4.263, 3.457, 22.684], [0.381, 3.46, 24.158], [7.191, 8.718, 18.96], [3.36, 10.363, 18.735], [5.678, 5.212, 22.201], [3.148, 5.207, 22.396], [2.822, -0.044, 24.207], [8.137, 3.927, 16.696], [6.926, 1.706, 23.784], [0.389, 5.108, 20.138], [8.4, 5.208, 22.396], [6.927, 8.706, 23.785], [4.174, 5.051, 13.746], [9.971, -0.037, 20.598], [2.88, 3.481, 16.511], [8.072, 6.956, 24.208], [5.632, 3.46, 24.156], [5.675, 1.71, 22.199], [7.441, 4.199, 14.926], [1.678, 8.705, 23.786], [3.546, -0.041, 16.64], [7.041, 6.774, 19.552], [1.677, 5.206, 23.787], [4.264, 6.957, 22.686], [10.216, 4.875, 18.184], [5.657, 3.4, 15.612], [1.677, 1.706, 23.784], [0.381, -0.04, 24.158], [5.921, 9.28, 14.033], [9.514, 3.457, 22.684], [9.513, 6.959, 22.685], [0.38, 6.962, 24.16], [0.426, 1.711, 22.201], [9.498, 3.523, 20.503], [6.932, 8.639, 17.027], [8.644, 3.514, 18.525], [5.819, 5.329, 20.081], [3.15, 8.706, 22.396], [2.484, 6.309, 16.957], [4.319, 1.901, 16.11], [8.072, -0.044, 24.207], [1.453, 3.359, 20.262], [5.272, 9.248, 16.158], [1.814, 1.083, 18.948], [2.822, 6.954, 24.209], [3.149, 1.709, 22.395], [4.613, 8.684, 18.248], [8.399, 8.708, 22.396], [3.365, 7.055, 18.782], [2.823, 3.456, 24.21], [2.105, 5.709, 19.509], [9.513, -0.042, 22.683], [4.551, 1.717, 18.344], [5.763, 1.648, 20.05], [9.619, 1.886, 18.387], [4.262, -0.042, 22.684], [5.63, -0.039, 24.157], [0.428, 5.212, 22.202], [8.399, 1.708, 22.394], [5.63, 6.96, 24.16], [0.152, 8.7, 20.008], [0.427, 8.71, 22.2], [9.155, 8.682, 18.725], [4.273, 0.23, 20.482], [6.928, 5.206, 23.786], [5.678, 8.71, 22.202], [4.386, 6.765, 20.514], [4.565, 3.481, 20.583], [8.073, 3.456, 24.209], [0.278, 1.742, 20.012], [8.948, 7.114, 16.45], [3.989, 1.419, 14.226], [6.898, 0.118, 19.579], [4.499, 5.403, 16.05], [2.17, 9.622, 14.323], [8.192, 4.465, 11.369], [2.021, 8.692, 19.15], [6.055, 0.959, 13.729], [4.684, 5.366, 18.354], [3.117, 3.517, 18.935], [5.987, 0.702, 15.912], [4.378, 7.614, 15.348], [7.484, 2.998, 13.304], [9.462, 4.951, 14.54], [1.053, 4.847, 16.252], [10.245, 5.423, 12.658], [6.656, 5.977, 14.87], [5.517, 7.192, 13.398]]}, "notes_on_the_results": {"known_limit": "Where our DFT code holds a lanthanide's 4f shell in the core, it uses pslibrary's PAW files with an added f projector. That projector was set by agreement with VASP, so a repeat in VASP isn't wholly independent. "}, "run_times": ["melt and quench of 2 cells with the learned potential PET-MAD, 64 runs (162 atoms): 2,104 to 6,999 s each on 4 vCPUs (AMD EPYC, Intel Xeon).", "r²SCAN relaxation in our DFT code, 127 runs (162 atoms): 196 to 1,359 s each on 16 vCPUs (AMD EPYC, Intel Xeon).", "HSE06 single point in our DFT code, 4 runs (162 atoms): 490 to 1,117 s each on 16 vCPUs (AMD EPYC, Intel Xeon)."]}